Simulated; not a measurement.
{"formula": "SrAu3Sc4O12", "space_group": "Im-3", "property": "electric field gradients and quadrupole couplings", "method": {"name": "r²SCAN", "program": "dft", "known_error": "These runs use the DFT code's usual PAW data, as the ground state did."}, "notes": ["The gradients are for atoms at rest. Vzz is the tensor's principal value of largest size. A coupling is the size of eQVzz/h, for the isotope's tabulated quadrupole moment Q (Stone, IAEA, INDC(NDS)-0833, 2021).", "Spin–orbit coupling is left out, which can move the gradients at and beside Au. In our tests it moved some heavy elements' by next to nothing, and Bi's in Bi₂Se₃ by over half.", "The gradients are those of the magnetic state, whose order, uneven filling of the orbitals or slight distortion can give a site a gradient or an asymmetry that the structure's symmetry forbids. Where it makes a site's atoms differ, the largest is given. An NQR line leaves out the hyperfine field of that order, which would split it.", "The remaining notes are on the crystal's structure and ground state.", "Without a U, r²SCAN can turn an insulating oxide or halide with moments into a metal.", "r²SCAN can give a metal moments that are too large, or that the real one lacks, and can choose the wrong order."], "caution": "Some of these results are doubtful; see the notes after them.", "structure": {"cell": {"a": 7.852}, "sites": [["Sr", "2a", 0, 0, 0], ["Au", "6b", 0, 0.5, 0.5], ["Sc", "8c", 0.25, 0.25, 0.25], ["O", "24g", 0, 0.1691, 0.3085]], "relaxed_in": "r²SCAN", "starting_structure": "a calculated one from the Alexandria database"}, "values": {"sites": {"Sr": {"Vzz_1e21_V_per_m2": 0.0}, "Au": {"Vzz_1e21_V_per_m2": -7.28, "asymmetry": 0.96, "Vzz_axis": "along ⟨100⟩", "isotope": "197Au", "quadrupole_coupling_size_MHz": 96.3, "highest_NQR_line_MHz": 55.0}, "Sc": {"Vzz_1e21_V_per_m2": -0.3, "asymmetry": 0.0, "isotope": "45Sc", "quadrupole_coupling_size_MHz": 1.58, "highest_NQR_line_MHz": 0.339}, "O": {"Vzz_1e21_V_per_m2": 11.6, "asymmetry": 0.03, "isotope": "17O", "quadrupole_coupling_size_MHz": 7.16, "highest_NQR_line_MHz": 2.15}}}, "ground_state": {"method": "r²SCAN", "program": "dft", "energy_above_hull_meV_per_atom": 63, "magnetic_order": "ferromagnetic", "kind_of_order_is_decided_in_this_method": false}, "notes_on_the_results": {"notes": ["By Löwdin's projections in the DFT code, Au's d orbitals hold 8.94 electrons, and dxy + dx²−y² − (dxz + dyz)/2 − dz² is +0.39, with z along the axis of Vzz. These counts move charge from anions to cations, so they compare only between sites with like neighbours, and to about 0.03 electron. A positive imbalance makes Vzz more positive, but uneven p orbitals, which aren't counted, often outweigh it.", "The gradient at Au is less sure than the known error says. Those of linear gold(I) were 11 to 38% too small, and those of square-planar gold(III) up to 1.9 mm/s off, most of all where the measured one is near zero.", "At Sc and O, a coarser mesh of k-points may change the gradient by up to a quarter, or by 0.04 × 10²¹ V/m² where it is small.", "Where the asymmetry is near 1, Vzz's sign and axis say little.", "The remaining notes are on the crystal's structure and ground state.", "The magnetic order is undecided, since a rougher run with opposed spins, which are slight within the atomic spheres, ended near or below parallel spins and wasn't followed up.", "The ground state's Fermi level lies about 0.2 eV below a gap of about 2.1 eV, with 1 hole between them for every 20 atoms. A functional without exact exchange, or a high symmetry, can spread out a carrier that the real crystal traps."]}, "run_times": {"this_property": ["r²SCAN single point with electric field gradients (20 atoms, 864 k-points, spin-polarised): 5.2 min on 4 vCPUs (Intel Xeon).", "r²SCAN single point with electric field gradients on a coarser k-mesh as a check (20 atoms, 8×8×8 k-mesh, spin-polarised): 4.5 min on 4 vCPUs (Intel Xeon).", "r²SCAN single point (20 atoms, 8×8×8 k-mesh, spin-polarised): 26 s on 16 vCPUs (AMD EPYC).", "Together these used 46 vCPU-minutes."]}}